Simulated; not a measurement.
{"formula": "CuF2", "space_group": "P2_1/c", "property": "electric field gradients and quadrupole couplings", "method": {"name": "r²SCAN", "program": "dft", "known_error": "In our tests on 74 crystals, none a known magnet or with a U, 83 quadrupole couplings lay typically 10% from the measured ones, but small ones can be far off, and in four salts with nearly degenerate d orbitals Fe's Mössbauer splittings were mostly 1.6 to 3 times too large."}, "notes": ["The gradients are for atoms at rest. Vzz is the tensor's principal value of largest size. A coupling is the size of eQVzz/h, for the isotope's tabulated quadrupole moment Q (Stone, IAEA, INDC(NDS)-0833, 2021).", "The gradients are those of the magnetic state, whose order, uneven filling of the orbitals or slight distortion can give a site a gradient or an asymmetry that the structure's symmetry forbids. Where it makes a site's atoms differ, the largest is given. An NQR line leaves out the hyperfine field of that order, which would split it.", "The remaining notes are on the crystal's structure and ground state.", "r²SCAN can choose the wrong magnetic order, or give one to a crystal that really has none."], "caution": "Some of these results are doubtful; see the notes after them.", "values": {"sites": {"Cu": {"Vzz_1e21_V_per_m2": -19.3, "asymmetry": 0.06, "Vzz_axis": "at 89° to its shortest bond (to F)", "isotope": "63Cu", "quadrupole_coupling_size_MHz": 103, "highest_NQR_line_MHz": 51.5}, "F": {"Vzz_1e21_V_per_m2": 11.5, "asymmetry": 0.81}}}, "structure": {"cell": {"a": 3.331, "b": 4.528, "c": 5.303, "beta": 120.58}, "sites": [["Cu", "2a", 0, 0, 0], ["F", "4e", 0.2483, 0.1993, 0.7904]], "relaxed_in": "r²SCAN", "starting_structure": "a measured one from the Crystallography Open Database"}, "ground_state": {"method": "r²SCAN", "program": "dft", "energy_above_hull_meV_per_atom": 0, "magnetic_order": "antiferromagnetic"}, "notes_on_the_results": {"notes": ["By Löwdin's projections, Cu's d orbitals hold 9.18 electrons, and dxy + dx²−y² − (dxz + dyz)/2 − dz² is −0.72, with z along the axis of Vzz. These counts move charge from anions to cations, so they compare only between sites with like neighbours, and to about 0.03 electron. A positive imbalance makes Vzz more positive, but uneven p orbitals, which aren't counted, often outweigh it.", "Where the asymmetry is near 1, Vzz's sign and axis say little.", "The remaining notes are on the crystal's structure and ground state.", "Only estimates put some other structures of this formula higher, so one may still be lower. They rest partly on a stored DFT result in the DFT code's r²SCAN, and partly on a structure that a learned potential relaxed, and DFT didn't.", "Without a U, the gap in r²SCAN of a compound with moments on an open d shell can be several times too narrow."]}, "run_times": {"this_property": ["r²SCAN single point with electric field gradients (12 atoms, 294 k-points, spin-polarised): 17 s on 16 vCPUs (AMD EPYC).", "r²SCAN single point (12 atoms, 294 k-points, spin-polarised): 25 s on 16 vCPUs (Intel Xeon).", "Together these used 11 vCPU-minutes."]}}